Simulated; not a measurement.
{"formula": "AgPbSeF", "space_group": "P4/nmm", "property": "refractive index and optical absorption", "method": {"name": "r²SCAN by independent particles, moved to HSE06's gap, without excitons, local fields, phonons or spin–orbit coupling", "program": "dft", "known_error": "In our tests on 54 crystals with direct gaps over 1.2 eV, it missed the refractive index measured below the gap by 3% on average, while Abbe numbers were about a quarter too high, and absorption near the edge was often only half the measured."}, "notes": ["If p, d or f levels of Pb form a band edge, spin–orbit coupling mixes them, which can shrink the spread between polarisations.", "The onsets share the error of HSE06's gap. In our tests on ten halides of Tl or Pb, HSE06 without spin–orbit coupling missed the measured gap by 0.3 eV on average, either way.", "In our tests on five halides of Tl or Pb, HSE06's gap with the coupling was 0.4 to 1.0 eV narrower than the measured one.", "Coordinates of k are in the reciprocal axes of the conventional cell.", "The remaining notes are on the crystal's structure and ground state.", "r²SCAN puts Cu's and Ag's filled d levels too high, so such a compound's gap is typically 0.6 to 1.1 eV too narrow, and can close.", "With spin–orbit coupling a gap in r²SCAN is usually too narrow, so it needn't be nearer the real one than the gap without."], "caution": "Some of these results are doubtful; see the notes after them.", "values": {"refractive_index_at_long_wavelengths": 2.85, "electronic_permittivity": 8.15, "refractive_index_at_589_nm": 3.41, "refractive_index_at_589_nm_by_polarisation": {"across c": 3.63, "along c": 2.94}, "birefringence_at_long_wavelengths": 0.274, "birefringence_at_589_nm": 0.693, "abbe_number": null, "onset_of_direct_absorption_at_1_per_μm_eV": 2.38, "onset_above_band_gap_eV": 0.41, "onset_of_direct_absorption_at_10_per_μm_eV": 2.4, "direct_absorption_at_589_nm_per_μm": 0, "efficiency_of_an_ideal_solar_cell_0.5_μm_thick_by_direct_absorption_percent": 11.8}, "structure": {"origin_choice": 2, "cell": {"a": 4.127, "c": 9.53}, "sites": [["Ag", "2a", 0.75, 0.25, 0], ["Pb", "2c", 0.25, 0.25, 0.3436], ["Se", "2c", 0.25, 0.25, 0.8038], ["F", "2b", 0.75, 0.25, 0.5]], "relaxed_in": "r²SCAN", "starting_structure": "a calculated one, made by putting other elements into a structure from the Materials Project or the Crystallography Open Database and relaxing it with the learned potential PET-OMat"}, "ground_state": {"method": "r²SCAN", "program": "dft", "energy_above_hull_meV_per_atom": 4, "magnetic_order": "none"}, "notes_on_the_results": {"notes": ["Every transition is moved up by 0.44 eV, which makes the least direct gap 2.38 eV, as in HSE06. The band gap in HSE06 is 1.97 eV, and without phonons nothing is absorbed between the two.", "The transition across r²SCAN's least direct gap, at a point near k = (0.34, 0, 0.5), is allowed: its Kane energy 2|p|²/m is 2.68 eV, as a mean over polarisations (4.0 across c and 0.00 along c).", "Some polarisation reaches 1 per μm at 2.38 eV, and at 2.48 eV all of them do, a spread of 0.10 eV. By axis, it is first reached at 2.38 eV across c and 2.48 eV along c.", "Up to 9 eV, the mean ε₂, smoothed by 0.1 eV, has peaks of 9.8 at 2.6 eV, 11 at 5.1 eV and 7.3 at 6.9 eV.", "The mean index rises by 0.3258 from 656 to 486 nm, for an Abbe number of 7.4, which doesn't count, since the crystal absorbs at or near those wavelengths.", "Sunlight (AM1.5G) offers 15.2 mA/cm² above the band gap of 1.97 eV, of which a film 500 nm thick on a mirror, with no reflection at its front, absorbs 7.7 by direct transitions. With only the radiative loss of a perfect absorber with that gap, a film's efficiency would be 11.8%. With so indirect a gap a real film also absorbs with a phonon's help, as silicon does, and could be far more efficient.", "Spin–orbit coupling, which is left out, narrows the least direct gap by 0.22 eV, and may move the onsets by as much."]}, "run_times": {"this_property": ["HSE06 single point with band energies (8 atoms, 64 k-points, bands at 5 k-points): 12 s on 16 vCPUs (AMD EPYC).", "r²SCAN single point with independent-particle optics (8 atoms, 100 k-points, 50-point k-mesh for the optics, 88 bands, k·p interpolation between the k-points): 40 s on 4 vCPUs (Intel Xeon).", "r²SCAN single point with independent-particle optics (8 atoms, 100 k-points, 1 k-point for the optics, 14 empty bands): 6 s on 4 vCPUs (AMD EPYC).", "Together these used 6.3 vCPU-minutes."]}}